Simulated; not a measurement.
{"material": "amorphous SiO₂/largely crystalline HfO₂ with an oxide layer of 50% W and 50% Zr", "family": "dipole layers between amorphous silica and largely crystalline hafnia", "design": {"dopant": "W", "codopant": "Zr", "share": 50}, "added_cations_1e14_per_cm2": {"W": 3.63, "Zr": 3.63}, "method": "Learned potentials made this structure. NEP89 quenched the two films, and PET-MAD relaxed them, and then, with every mass set to 25 u, melted the middle of the stack at 5000 K, held it at 3200 K for 4.5 ps, cooled it to 1400 K in 9 ps and then to 100 K, and relaxed it. r²SCAN at 500 eV (PAW, Γ point, dipole correction) then relaxed it for up to 12 steps, towards 0.12 eV/Å. Atoms tagged 0 stayed where the potentials put them, and those tagged 2 moved as one body. The undoped stacks' and crystalline oxides' values were calculated beforehand in the DFT code, with the same PAW files. A threshold shift is the vacuum step of a blank, which is the same stack with a layer of HfO₂, less this stack's.", "check_against_measurements": "This method missed its check: for six elements, differences between mean shifts were 0.32 V off, where 0.25 was allowed and predicting no change gives 0.44. That supports a large change's direction, and not its size. The other quantities are unchecked. No measured shift was compared for W. No measured shift was compared for Zr.", "limits": "There is no silicon channel, gate metal or fixed charge, and the layer was put at the interface by hand. The potentials have no explicit long-range electrostatics. PET-MAD's energies favour large dipoles more than r²SCAN's do, so it probably exaggerates differences between layers. The slab's free faces can set its gap. The melt's height is fixed by an assumed volume for each oxide, which the added thickness mostly repeats.", "note": "This is one small glass. Its step scatters from glass to glass by 0.6 to 1.2 V, depending on the layer, so only the mean of many is a prediction. A state's shares are as the DFT code divides it among the atoms, and another division would give other shares.", "zero_of_the_shifts": "The blank only adds HfO₂ to HfO₂, which should shift nothing, yet its vacuum step lies 0.26 ± 0.05 V from that of the stack with no layer, for an unknown cause. So the zero of these shifts is unsure by about that much, and those from the blank were mostly more negative than the measured ones. This layer's mean shift is negative from the blank and positive from the stack with no layer, so the calculation doesn't show which way it moves a threshold.", "threshold_shift_of_all_cells_V": {"mean": -0.053, "standard_error": 0.065, "cells": 128, "mean_from_the_stack_with_no_layer": 0.211}, "r2SCAN": {"vacuum_step_hafnia_less_silica_eV": -2.275, "slab_gap_eV": 3.436, "highest_filled_state_shares": {"O": 0.94, "Si": 0.02, "Hf": 0.01, "W": 0.0, "Zr": 0.03}, "lowest_empty_state_shares": {"O": 0.37, "Si": 0.0, "Hf": 0.09, "W": 0.53, "Zr": 0.0}, "threshold_shift_V": 1.277, "largest_force_left_eV_per_angstrom": 0.081, "dopants": {"W": {"effective_coordination_number": 4.26, "oxygen_bond_angstrom": 1.806, "share_of_its_oxygens_on_Si": 0.0, "share_of_its_oxygens_on_Hf": 0.5}, "Zr": {"effective_coordination_number": 4.51, "oxygen_bond_angstrom": 2.02, "share_of_its_oxygens_on_Si": 0.35, "share_of_its_oxygens_on_Hf": 0.24}}, "Si_O_Si_bridges": 45, "oxygens_on_one_Si": 6, "O_O_bonds": 0}, "structure_from_the_learned_potentials": {"cell_angstrom": [10.5, 10.5, 30.0], "elements": "O O Si Si Si Si O Si O O O Si O O O O O O O O Si Si Si Si O O O O O O O Si O O O O O O Si O Si O O O Si Si Si Si O O Si Si Si O O O Si O O O O O O Si Si Si O O O O O O Hf O O O Hf O Hf O O Hf Hf O Hf O O O O Hf O Hf Hf O O O O O O O O O O O O O O O O Hf O O Hf Hf O Hf O O O O Hf Hf Hf O Hf Hf Hf Hf O O O O O O Hf O O O O Hf Hf O O Hf O O O O W O W O W O O Zr O O Zr Zr O Zr W O O O O O O O O O", "tags": "0100001111100111010100100100001000100110110110111110111110110001001100001121112222212221222111221122212121111112122221121212122112112221121121211111111111111111111111111111", "positions_angstrom": [[1.488, 1.186, 6.946], [3.596, 1.362, 10.021], [5.208, 3.607, 6.29], [2.001, 6.512, 8.51], [0.108, 1.765, 7.64], [2.524, 10.424, 6.72], [9.229, 2.452, 10.926], [7.172, 0.293, 12.237], [3.864, 3.324, 11.771], [4.2, 7.926, 11.818], [5.944, 9.724, 12.418], [10.142, 4.735, 7.94], [2.964, 9.984, 8.238], [0.087, 0.057, 11.456], [4.783, 9.505, 10.003], [6.743, 1.824, 12.578], [0.076, 7.246, 5.146], [9.54, 8.422, 12.831], [6.92, 10.474, 6.158], [7.912, 6.457, 13.556], [5.449, 0.636, 6.492], [6.545, 5.991, 6.431], [4.306, 4.865, 11.699], [3.738, 6.014, 6.154], [5.057, 3.62, 7.906], [6.831, 3.761, 9.761], [7.717, 6.801, 5.675], [5.443, 2.107, 5.813], [2.614, 6.814, 5.322], [1.752, 9.341, 5.788], [2.451, 7.161, 9.869], [5.653, 4.68, 8.969], [9.348, 0.839, 7.131], [1.266, 7.563, 7.514], [9.539, 8.518, 10.281], [9.539, 5.99, 7.119], [3.376, 6.123, 7.739], [6.835, 8.112, 10.536], [8.329, 3.771, 10.426], [9.103, 8.836, 6.261], [5.464, 8.746, 11.216], [0.336, 1.519, 9.201], [10.342, 3.314, 7.16], [7.29, 4.07, 14.421], [7.216, 5.086, 13.059], [9.23, 7.217, 6.075], [3.109, 1.918, 11.483], [9.119, 7.451, 14.062], [4.692, 5.226, 10.136], [9.23, 4.474, 9.266], [0.111, 1.558, 10.799], [4.172, 0.146, 9.117], [2.729, 7.299, 11.441], [8.132, 4.563, 11.836], [1.427, 8.218, 11.837], [2.045, 9.015, 14.617], [10.445, 8.929, 11.609], [7.96, 9.428, 8.355], [1.472, 2.216, 11.448], [7.79, 0.002, 10.758], [6.523, 4.466, 5.864], [3.907, 4.44, 5.726], [3.986, 0.092, 5.972], [8.039, 9.1, 9.943], [1.427, 7.761, 5.898], [8.323, 10.082, 6.929], [5.637, 5.181, 12.622], [2.995, 5.803, 12.052], [5.176, 6.732, 5.964], [1.083, 5.178, 8.55], [6.45, 5.825, 8.082], [5.37, 0.556, 8.111], [7.338, 6.994, 20.674], [8.559, 3.447, 17.578], [7.378, 4.318, 23.032], [0.885, 8.622, 19.893], [0.161, 6.952, 20.622], [9.041, 5.664, 21.196], [7.378, 8.098, 24.411], [0.383, 6.852, 22.829], [3.878, 4.323, 23.041], [5.629, 5.434, 23.315], [3.876, 8.101, 24.416], [9.191, 0.371, 21.226], [5.628, 0.19, 23.323], [0.378, 4.322, 23.041], [9.128, 1.553, 24.804], [7.152, 9.334, 17.27], [2.127, 1.557, 24.811], [3.878, 2.853, 24.435], [5.628, 1.555, 24.801], [2.051, 4.421, 19.472], [8.958, 4.256, 19.555], [3.808, 5.656, 19.304], [2.128, 9.25, 24.848], [2.128, 4.002, 24.854], [8.272, 0.995, 18.731], [7.292, 5.681, 19.052], [9.124, 3.998, 24.853], [0.381, 9.576, 23.031], [3.87, 1.604, 22.848], [2.056, 6.01, 21.113], [2.126, 6.807, 24.794], [9.718, 2.837, 13.896], [7.376, 1.6, 22.846], [5.779, 8.121, 20.716], [2.03, 3.82, 14.078], [2.049, 0.367, 21.18], [3.373, 8.829, 19.972], [3.764, 1.497, 20.756], [2.661, 3.614, 17.799], [3.866, 6.852, 22.83], [7.548, 1.493, 20.733], [0.38, 8.1, 24.416], [5.63, 9.246, 24.843], [2.128, 0.196, 23.329], [7.378, 9.572, 23.025], [8.863, 7.795, 19.658], [8.602, 5.95, 16.746], [3.876, 9.577, 23.031], [0.366, 1.663, 20.739], [0.378, 2.853, 24.436], [5.579, 4.549, 19.355], [9.129, 6.803, 24.783], [7.243, 4.637, 16.396], [9.128, 5.433, 23.315], [2.128, 5.44, 23.32], [4.061, 7.101, 20.719], [2.079, 2.934, 20.847], [5.631, 3.999, 24.854], [5.649, 0.732, 21.155], [0.565, 0.556, 18.882], [5.626, 6.806, 24.782], [0.38, 1.605, 22.848], [7.378, 2.851, 24.432], [9.188, 2.871, 21.021], [3.219, 0.83, 18.86], [9.127, 9.243, 24.841], [0.282, 5.531, 19.233], [4.074, 2.296, 17.502], [9.13, 0.19, 23.324], [0.014, 6.711, 14.517], [7.376, 6.846, 22.827], [9.979, 1.861, 17.643], [3.526, 0.83, 12.607], [5.74, 1.113, 18.159], [7.065, 3.285, 19.958], [0.727, 2.618, 16.322], [2.087, 9.738, 19.045], [3.603, 1.326, 15.87], [0.903, 2.611, 14.52], [3.107, 6.635, 16.081], [7.167, 0.594, 17.22], [4.707, 8.966, 15.292], [0.104, 8.013, 17.202], [7.911, 1.872, 14.257], [5.635, 5.593, 21.184], [8.588, 8.278, 15.337], [8.715, 7.8, 17.295], [1.325, 7.614, 15.701], [4.397, 2.999, 19.68], [3.336, 0.005, 14.413], [4.72, 7.445, 16.256], [1.442, 0.968, 14.169], [0.186, 3.081, 19.125], [6.004, 6.25, 15.841], [4.971, 7.763, 17.926], [2.329, 9.133, 17.442], [5.586, 3.882, 17.375], [8.838, 0.997, 16.202], [6.479, 1.438, 15.71], [8.238, 0.119, 13.455]]}, "structure_after_r2SCAN": {"cell_angstrom": [10.5, 10.5, 30.0], "elements": "O O Si Si Si Si O Si O O O Si O O O O O O O O Si Si Si Si O O O O O O O Si O O O O O O Si O Si O O O Si Si Si Si O O Si Si Si O O O Si O O O O O O Si Si Si O O O O O O Hf O O O Hf O Hf O O Hf Hf O Hf O O O O Hf O Hf Hf O O O O O O O O O O O O O O O O Hf O O Hf Hf O Hf O O O O Hf Hf Hf O Hf Hf Hf Hf O O O O O O Hf O O O O Hf Hf O O Hf O O O O W O W O W O O Zr O O Zr Zr O Zr W O O O O O O O O O", "tags": "0100001111100111010100100100001000100110110110111110111110110001001100001121112222212221222111221122212121111112122221121212122112112221121121211111111111111111111111111111", "positions_angstrom": [[1.488, 1.186, 6.946], [3.594, 1.382, 10.012], [5.208, 3.607, 6.29], [2.001, 6.512, 8.51], [0.108, 1.765, 7.64], [2.524, 10.424, 6.72], [9.198, 2.538, 10.964], [7.121, 0.385, 12.202], [3.81, 3.393, 11.761], [4.156, 7.977, 11.829], [5.959, 9.756, 12.43], [10.142, 4.735, 7.94], [2.964, 9.984, 8.238], [0.085, 0.151, 11.462], [4.774, 9.53, 10.03], [6.574, 1.907, 12.448], [0.076, 7.246, 5.146], [9.427, 8.637, 12.813], [6.92, 10.474, 6.158], [7.714, 6.701, 13.436], [5.449, 0.636, 6.492], [6.545, 5.991, 6.431], [4.217, 4.938, 11.621], [3.738, 6.014, 6.154], [5.057, 3.62, 7.906], [6.809, 3.784, 9.784], [7.717, 6.801, 5.675], [5.443, 2.107, 5.813], [2.614, 6.814, 5.322], [1.752, 9.341, 5.788], [2.407, 7.229, 9.854], [5.653, 4.68, 8.969], [9.348, 0.839, 7.131], [1.266, 7.563, 7.514], [9.528, 8.584, 10.284], [9.539, 5.99, 7.119], [3.376, 6.123, 7.739], [6.822, 8.144, 10.552], [8.307, 3.846, 10.432], [9.103, 8.836, 6.261], [5.45, 8.776, 11.245], [0.27, 1.539, 9.201], [10.342, 3.314, 7.16], [7.063, 4.35, 14.352], [7.096, 5.295, 12.952], [9.23, 7.217, 6.075], [3.055, 1.998, 11.424], [8.852, 7.727, 14.019], [4.624, 5.243, 10.066], [9.216, 4.509, 9.265], [0.074, 1.64, 10.789], [4.172, 0.146, 9.117], [2.678, 7.375, 11.425], [8.068, 4.71, 11.804], [1.369, 8.275, 11.857], [1.585, 9.457, 14.615], [10.41, 9.031, 11.606], [7.96, 9.428, 8.355], [1.441, 2.344, 11.35], [7.77, 0.051, 10.745], [6.523, 4.466, 5.864], [3.907, 4.44, 5.726], [3.986, 0.092, 5.972], [8.017, 9.136, 9.946], [1.427, 7.761, 5.898], [8.323, 10.082, 6.929], [5.533, 5.338, 12.51], [2.914, 5.86, 11.991], [5.176, 6.732, 5.964], [1.083, 5.178, 8.55], [6.45, 5.825, 8.082], [5.37, 0.556, 8.111], [6.838, 7.552, 20.576], [8.08, 3.907, 17.498], [6.867, 4.916, 22.941], [0.383, 9.194, 19.826], [-0.348, 7.506, 20.52], [8.54, 6.23, 21.106], [6.868, 8.697, 24.32], [-0.127, 7.45, 22.738], [3.368, 4.922, 22.95], [5.118, 6.033, 23.224], [3.366, 8.7, 24.325], [8.692, 0.959, 21.142], [5.118, 0.788, 23.232], [-0.132, 4.921, 22.95], [8.617, 2.151, 24.712], [6.738, 9.804, 17.181], [1.617, 2.156, 24.72], [3.367, 3.452, 24.344], [5.118, 2.153, 24.71], [1.553, 4.975, 19.385], [8.455, 4.81, 19.444], [3.303, 6.211, 19.211], [1.618, 9.848, 24.756], [1.618, 4.6, 24.763], [7.802, 1.529, 18.655], [6.806, 6.238, 18.967], [8.614, 4.596, 24.762], [-0.13, 10.175, 22.94], [3.36, 2.203, 22.757], [1.554, 6.573, 21.027], [1.616, 7.406, 24.703], [9.408, 3.191, 13.779], [6.866, 2.198, 22.755], [5.281, 8.677, 20.64], [1.632, 4.335, 13.985], [1.544, 0.936, 21.091], [2.903, 9.404, 19.925], [3.272, 2.068, 20.67], [2.2, 4.156, 17.734], [3.356, 7.451, 22.739], [7.044, 2.065, 20.625], [-0.13, 8.698, 24.325], [5.12, 9.844, 24.752], [1.618, 0.794, 23.238], [6.868, 10.171, 22.934], [8.373, 8.34, 19.571], [8.133, 6.35, 16.707], [3.366, 10.175, 22.94], [-0.138, 2.239, 20.652], [-0.132, 3.451, 24.344], [5.085, 5.121, 19.228], [8.619, 7.401, 24.692], [6.812, 5.033, 16.259], [8.618, 6.032, 23.224], [1.617, 6.038, 23.229], [3.569, 7.65, 20.631], [1.594, 3.496, 20.761], [5.121, 4.598, 24.762], [5.151, 1.314, 21.076], [0.102, 1.121, 18.81], [5.116, 7.404, 24.69], [-0.131, 2.203, 22.757], [6.868, 3.449, 24.34], [8.682, 3.448, 20.926], [2.742, 1.384, 18.786], [8.616, 9.841, 24.75], [-0.211, 6.094, 19.136], [3.604, 2.824, 17.44], [8.619, 0.788, 23.233], [-0.309, 7.005, 14.631], [6.866, 7.445, 22.736], [9.542, 2.392, 17.554], [3.379, 0.938, 12.609], [5.27, 1.583, 18.038], [6.571, 3.853, 19.851], [0.329, 3.096, 16.25], [1.604, 10.291, 19.007], [3.193, 1.812, 15.837], [0.574, 3.076, 14.451], [2.714, 7.097, 16.091], [6.725, 1.068, 17.144], [4.336, 9.414, 15.279], [-0.377, 8.475, 17.191], [7.647, 2.135, 14.152], [5.13, 6.154, 21.083], [8.182, 8.599, 15.202], [8.237, 8.229, 17.178], [0.922, 8.07, 15.751], [3.942, 3.555, 19.61], [2.951, 0.391, 14.45], [4.346, 7.866, 16.196], [1.178, 1.467, 14.051], [-0.302, 3.644, 19.044], [5.595, 6.665, 15.692], [4.647, 8.16, 17.866], [1.852, 9.643, 17.418], [5.135, 4.371, 17.282], [8.456, 1.416, 16.163], [6.122, 1.826, 15.568], [8.17, 0.385, 13.45]]}, "run_times": ["melt and quench of 2 cells with the learned potential PET-MAD, 64 runs (172 atoms): 2,809 to 6,011 s each on 4 vCPUs (AMD EPYC, Intel Xeon).", "r²SCAN relaxation, 128 runs (172 atoms): 131 to 934 s each on 16 vCPUs (AMD EPYC, Intel Xeon).", "HSE06 single point, 4 runs (172 atoms): 763 to 1,164 s each on 16 vCPUs (Intel Xeon)."]}